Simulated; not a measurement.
{"formula": "ZrP2O7", "space_group": "Pnnm", "property": "effective masses", "method": {"name": "r²SCAN without spin–orbit coupling or phonons, as the bare bands' conductivity masses, averaged over each edge's carriers at 300 K", "program": "The DFT code and BoltzTraP2 26.3.1", "known_error": "In our tests against HSE06 with spin–orbit coupling, r²SCAN's mean masses were 8% off for the electrons of 12 semiconductors and 13% off for the holes of nine, which were mostly too light."}, "notes": ["A carrier's mass is the harmonic mean over directions.", "The distance to the next band is the least at one k-point, among the states within 0.1 eV of the edge.", "The remaining notes are on the crystal's structure and ground state.", "A real form can lie above another if it is made at high pressure or temperature. DFT can also misrank two forms, as r²SCAN puts rutile above anatase, and hcp Co above bcc.", "The gap in r²SCAN is typically 20 to 30% too narrow, by our tests."], "caution": "The crystal's structure or ground state is in some doubt; see the notes after the results.", "structure": {"cell": {"a": 6.797, "b": 8.482, "c": 5.442}, "sites": [["Zr", "2a", 0, 0, 0], ["P", "4g", 0.1889, 0.3932, 0], ["O", "2c", 0, 0.5, 0], ["O", "4g", 0.1189, 0.2242, 0], ["O", "8h", 0.198, 0.933, 0.2691]], "relaxed_in": "r²SCAN", "starting_structure": "a measured one from the Crystallography Open Database"}, "values": {"electron_mass_mₑ": 0.99, "electron_masses_by_direction_mₑ": {"along b": 0.85, "along c": 0.9, "along a": 1.4}, "electron_density_of_states_mass_mₑ": 0.96, "effective_density_of_conduction_states_at_300_K_per_cm3": 2.4e+19, "conduction_bottom_at": "Γ", "distance_to_the_next_conduction_band_eV": 0.13, "hole_mass_mₑ": 2.7, "hole_masses_by_direction_mₑ": {"along c": 1.6, "along b": 3.2, "along a": 6.3}, "hole_density_of_states_mass_mₑ": 3.2, "effective_density_of_valence_states_at_300_K_per_cm3": 1.4e+20, "valence_top_at": "Γ", "distance_to_the_next_valence_band_eV": 0.0}, "ground_state": {"method": "r²SCAN", "program": "dft", "energy_above_hull_meV_per_atom": 19, "magnetic_order": "none"}, "notes_on_the_results": {"notes": ["The remaining notes are on the crystal's structure and ground state.", "Its volume ends 6% larger than in the measured structure from which it began, which is beyond the usual error.", "The crystal lies 19 meV per atom above another structure of this formula, one built by analogy with a form of HfP₂O₇, in space group P2_1/c."]}, "run_times": {"this_property": ["r²SCAN single point with band energies, 5 runs (20 atoms, 36 k-points): from 5 s (bands at 39 k-points) to 15 s (bands at 320 k-points) on 16 vCPUs (AMD EPYC), summing to 54 s.", "BoltzTraP2, band interpolation and Boltzmann transport (20 atoms, 8 bands, 305 irreducible k-points): 4 s on 4 vCPUs (AMD EPYC).", "Together these used 15 vCPU-minutes."]}}